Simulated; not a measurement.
{"formula": "La12ScIn3", "space_group": "P4/mmm", "property": "orbital make-up of the electronic states", "method": {"name": "r²SCAN, with Löwdin's projections of the states", "program": "our DFT code", "known_error": "In our tests on 61 crystals, our DFT code and VASP agreed within 0.05 eV on a centre and 1 point on a share nine times in ten, but another choice of orbitals often changes a share by 10 to 60% of itself, and typically moves a centre by 0.1 eV, or by 0.3 for an early metal's d and 0.7 for a metal's p."}, "notes": ["Our DFT code projects the states on free atoms' orbitals, made orthogonal by Löwdin's method, and our own script averages over energy, so counts and shares are approximate.", "The remaining notes are on the crystal's structure and ground state.", "r²SCAN can give a metal moments that are too large, or that the real one lacks, and can choose the wrong order."], "values": {"filled_shells": null, "shares_at_the_fermi_level_percent": null}, "structure": {"cell": {"a": 5.099, "c": 20.455}, "sites": [["La", "1a", 0, 0, 0], ["La", "1b", 0, 0, 0.5], ["La", "2g", 0, 0, 0.2513], ["La", "4i", 0, 0.5, 0.1274], ["La", "4i", 0, 0.5, 0.376], ["Sc", "1c", 0.5, 0.5, 0], ["In", "1d", 0.5, 0.5, 0.5], ["In", "2h", 0.5, 0.5, 0.2535]], "relaxed_in": "r²SCAN", "starting_structure": "a calculated one from the Alexandria database"}, "ground_state": {"method": "r²SCAN", "program": "our DFT code", "energy_above_hull_meV_per_atom": 22, "magnetic_order": "ferrimagnetic"}, "notes_on_the_results": {"notes": ["A run for this analysis departs from the ground state's: a moment differs by 0.25 μB. So one of the two isn't converged, or they are in different states. For that reason its figures, which follow, don't count as the crystal's values. Filled states per atom, of the shells that this analysis covers, with their centre, and in brackets their mean energies around the 10% and the 90% mark: La 5d, 2.3 electrons at −0.98 eV (−2.85 to −0.20); La 4f, 0.1 electrons at −0.68 eV (−1.84 to −0.10); Sc 3d, 1.5 electrons at −0.65 eV (−1.33 to −0.12); In 5s, 1.2 electrons at −5.16 eV (−5.51 to −4.45); In 5p, 2.1 electrons at −1.21 eV (−2.03 to −0.36). Energies are from the Fermi level, and states are counted down to −12 eV, or −17 for La 5d, Sc 3d, In 5s and In 5p. A shell may have gaps between its marks, and a little weight in a distant band can pull either one far out. The d shells of La and Sc are wide enough to take in part of their neighbours' states, so their counts can be too high. The f shell of La is empty in the free atom, so what is counted in it is mixed in from other states, and depends much on the projection.", "A run for this analysis departs from the ground state's: a moment differs by 0.25 μB. So one of the two isn't converged, or they are in different states. For that reason its figures, which follow, don't count as the crystal's values. States at the Fermi level, per eV and per atom of each element: La 5d 1.129, La 4f 0.114, Sc 3d 1.114, In 5s 0.016 and In 5p 0.539. So the states there are 71% La 5d, 7% La 4f, 6% Sc 3d, 8% In 5p and 7% in other orbitals. The d shells of La and Sc are wide enough to take in part of their neighbours' states, so their shares can be too high. The f shell of La is empty in the free atom, so its share depends much on the projection. All the states, of both spins, per eV and atom: 1.191 at the Fermi level. Below it they average 1.229 over 0.3 eV and 1.348 over 1.5 eV, and above it 1.304 and 1.537. Within 1.5 eV of the Fermi level, and averaged over about 0.1 eV, that density is highest (2.12) at +1.05 eV. It is lowest (0.94) at the lower end of that range."]}, "run_times": {"this_property": ["Our DFT code, r²SCAN single point with density of states, 2 runs (32 atoms, 5×5×5 k-mesh, 10×10×10 k-mesh for the density of states, spin-polarised): 15 to 20 min each on 16 vCPUs (AMD EPYC).", "Our DFT code, r²SCAN single point with density of states, 2 runs (32 atoms, 8×8×8 k-mesh, 10×10×10 k-mesh for the density of states, spin-polarised): 29 to 44 min each on 32 vCPUs (AMD EPYC).", "Together these used 48 vCPU-hours."]}}